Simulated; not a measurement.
{"material": "amorphous In₇₉Sn₂₁ oxide", "family": "amorphous oxide semiconductors", "design": {"base": "In", "second": "Sn", "second_percent": 21, "third": null, "third_percent": 0, "fourth": null, "fourth_percent": 0}, "nominal_atomic_percent": {"In": 30.33, "O": 61.61, "Sn": 8.06}, "method": "One cell of this glass, which learned potentials quenched from the melt and DFT then relaxed. One cell's values scatter about the glass's. Springs kept the hot anions from pairing. So fast a quench leaves more disorder than a real glass has, and the composition may really crystallise or unmix. VASP then calculated the cells in r²SCAN+rVV10 at one k-point, without spin. A cell counts as relaxed if no force is over 0.15 eV/Å. A learned potential proposes how the ions follow a strain or a field, and directions in which it slides are pinned. That can leave one cell's modulus a fifth too high. The moduli are Voigt's averages, an upper bound. Neighbours are counted within 1.32 times the cation's usual distance to its three nearest anions, and their means are over the cations. The mean bond length averages each kind of bond's median. The formation energy is from the elements' crystals and molecules, whose runs had their own cutoff and k-meshes, with no correction. The electrons' responses are plain r²SCAN's. The spectrum is of independent electrons on a finer mesh, with the empty bands raised by HSE06's shift. Tauc's line is fitted where α is 30,000 to 200,000 per cm, and no gap is given where it ends well below the cells' lowest transitions. The index is at 633 nm, from ε∞ in a finite field, with that spectrum's dispersion.", "check_against_measurements": {"summary": "Against measurements on dense films and bulk glasses of oxides and oxynitrides, this method's mean error, and its root-mean-square error in a change, were: density 1% low and 5% (45 cases); Young's modulus 18% low and 21% (29 cases); index 1% high and 3% (34 cases); dielectric constant κ 3% low and 37% (76 cases); Tauc gap 13% low and 23% (31 cases, and 1 with no value). Over amorphous materials of all sorts, they were 1% high and 2% for 50 bond lengths, and 1% high and 13% for 53 coordination numbers. No formation energy or thermal conductivity was compared.", "properties": {"density": {"bar": "met", "least_change_taken_as_resolved": "12%"}, "Young's modulus": {"bar": "missed, with an error in a change of 21% (23% among films), against a bar of 11% and 64% for predicting no change", "least_change_taken_as_resolved": "26%"}, "refractive index": {"bar": "missed, with an error in a change of 4.1% among films, against a bar of 3.5% and 19% for predicting no change", "least_change_taken_as_resolved": "7%"}, "dielectric constant κ": {"bar": "missed, with an error in a change of 37% (45% among films), against a bar of 15% and 90% for predicting no change", "least_change_taken_as_resolved": "57%"}, "mean bond length": {"bar": "missed, with an error in a change of 2.7% among films, against a bar of 2% and 22% for predicting no change", "least_change_taken_as_resolved": "4%"}, "mean coordination number": {"bar": "missed, with an error in a change of 13% (15% among films), against a bar of 10% and 69% for predicting no change", "least_change_taken_as_resolved": "17%"}}}, "atoms_in_the_cell": {"In": 30, "O": 61, "Sn": 8}, "density_g_per_cm3": 6.584, "youngs_modulus_gpa": 88.001, "mean_coordination": 5.526, "mean_bond_length_angstrom": 2.135, "formation_energy_ev_per_atom": -1.736, "bulk_modulus_gpa": 92.034, "shear_modulus_gpa": 32.821, "failures": [], "structure_from_the_learned_potential": {"cubic_cell_side_angstrom": 11.091, "positions_angstrom": {"In": [[8.595, 9.603, 2.268], [4.587, 7.137, 9.077], [0.235, 4.683, 2.14], [7.718, 9.3, 5.634], [8.731, 0.93, 4.8], [0.52, 9.94, 6.078], [5.021, 7.107, 5.189], [5.902, 8.593, 0.613], [8.14, 6.435, 3.863], [11.078, 6.384, 9.794], [6.04, 4.274, 9.649], [4.153, 4.014, 6.547], [6.874, 0.663, 10.717], [0.085, 8.111, 3.445], [0.458, 9.893, 10.685], [6.314, 1.251, 7.6], [8.504, 2.618, 2.386], [0.29, 0.148, 2.496], [1.336, 4.003, 8.212], [2.342, 7.712, 0.966], [2.973, 2.207, 2.469], [8.783, 3.447, 8.929], [3.017, 4.443, 11.075], [4.431, 9.945, 6.72], [3.201, 9.775, 3.366], [7.578, 3.698, 5.612], [0.692, 2.836, 5.079], [5.767, 4.83, 2.415], [8.169, 6.51, 7.444], [5.877, 0.602, 3.064]], "O": [[1.247, 1.699, 3.484], [0.422, 7.873, 5.6], [4.713, 6.612, 3.016], [7.905, 4.665, 10.481], [4.097, 7.704, 10.992], [10.104, 3.183, 1.263], [7.018, 7.382, 5.496], [9.138, 7.32, 10.137], [5.327, 10.386, 10.326], [9.088, 8.411, 3.992], [4.304, 0.664, 7.931], [6.553, 7.718, 9.847], [0.336, 0.83, 7.27], [7.919, 4.853, 2.172], [8.195, 8.505, 7.582], [7.822, 9.869, 0.296], [2.459, 2.737, 6.796], [2.212, 5.696, 1.487], [10.433, 6.09, 3.685], [2.365, 10.331, 6.844], [2.281, 10.698, 9.742], [1.732, 2.338, 9.417], [6.902, 1.588, 1.449], [4.66, 7.936, 7.255], [10.643, 9.286, 1.686], [2.013, 5.451, 9.526], [9.495, 10.557, 6.123], [1.058, 10.028, 4.041], [10.112, 9.901, 9.154], [9.386, 0.559, 2.795], [7.329, 10.401, 3.801], [8.464, 1.948, 7.066], [10.477, 6.02, 0.809], [8.868, 5.477, 5.688], [0.332, 4.308, 6.467], [10.712, 4.125, 9.562], [7.45, 4.636, 7.82], [6.721, 2.33, 9.406], [5.794, 2.894, 6.421], [2.296, 9.887, 1.35], [6.346, 10.734, 6.311], [3.919, 0.716, 3.649], [1.124, 7.989, 10.436], [4.387, 9.05, 4.824], [5.026, 4.675, 0.341], [1.596, 3.269, 0.95], [4.924, 9.989, 1.857], [9.677, 1.699, 9.68], [7.704, 10.946, 8.846], [4.538, 5.048, 8.458], [3.511, 5.65, 5.451], [9.699, 2.813, 4.536], [4.001, 3.9, 3.018], [10.33, 6.391, 7.798], [2.162, 7.657, 3.126], [6.494, 5.067, 4.414], [1.403, 4.477, 3.871], [7.182, 2.167, 4.058], [7.507, 7.49, 1.738], [0.39, 0.654, 0.504], [3.893, 1.623, 0.706]], "Sn": [[2.968, 5.664, 3.439], [10.783, 6.053, 5.822], [3.653, 10.856, 0.16], [2.312, 0.864, 8.084], [8.204, 9.0, 9.505], [0.154, 2.457, 10.814], [8.499, 6.12, 0.581], [9.559, 0.453, 8.058]]}}, "structure_relaxed_by_dft": {"cubic_cell_side_angstrom": 11.064, "positions_angstrom": {"In": [[8.57, 9.577, 2.265], [4.552, 7.121, 9.054], [0.226, 4.654, 2.159], [7.692, 9.28, 5.619], [8.716, 0.929, 4.795], [0.518, 9.876, 6.076], [5.003, 7.09, 5.175], [5.887, 8.567, 0.617], [8.112, 6.422, 3.847], [11.057, 6.372, 9.764], [6.032, 4.279, 9.618], [4.154, 4.013, 6.514], [6.861, 0.674, 10.69], [0.088, 8.085, 3.44], [0.45, 9.865, 10.65], [6.298, 1.249, 7.584], [8.482, 2.612, 2.383], [0.292, 0.136, 2.483], [1.359, 4.011, 8.196], [2.324, 7.68, 0.964], [2.957, 2.196, 2.468], [8.776, 3.451, 8.895], [3.014, 4.399, 11.057], [4.407, 9.929, 6.699], [3.188, 9.743, 3.357], [7.558, 3.685, 5.596], [0.691, 2.787, 5.104], [5.753, 4.812, 2.408], [8.133, 6.497, 7.404], [5.856, 0.603, 3.071]], "O": [[1.225, 1.697, 3.472], [0.467, 7.819, 5.59], [4.702, 6.599, 2.997], [7.899, 4.67, 10.442], [4.078, 7.704, 10.964], [10.064, 3.176, 1.248], [6.998, 7.358, 5.49], [9.14, 7.337, 10.139], [5.319, 10.355, 10.284], [9.075, 8.394, 4.003], [4.29, 0.677, 7.915], [6.537, 7.678, 9.819], [0.34, 0.887, 7.225], [7.905, 4.838, 2.169], [8.174, 8.489, 7.558], [7.797, 9.847, 0.295], [2.462, 2.732, 6.77], [2.203, 5.665, 1.485], [10.404, 6.071, 3.666], [2.343, 10.286, 6.853], [2.267, 10.682, 9.714], [1.748, 2.346, 9.408], [6.88, 1.587, 1.449], [4.64, 7.922, 7.234], [10.612, 9.245, 1.674], [2.037, 5.453, 9.511], [9.488, 10.521, 6.114], [1.05, 10.001, 4.044], [10.102, 9.875, 9.101], [9.362, 0.552, 2.79], [7.3, 10.36, 3.786], [8.452, 1.95, 7.033], [10.474, 5.998, 0.81], [8.843, 5.455, 5.661], [0.303, 4.268, 6.476], [10.7, 4.124, 9.534], [7.428, 4.623, 7.791], [6.713, 2.339, 9.382], [5.777, 2.878, 6.398], [2.278, 9.875, 1.347], [6.324, 10.716, 6.282], [3.894, 0.711, 3.653], [1.132, 7.972, 10.391], [4.382, 9.033, 4.81], [5.022, 4.663, 0.342], [1.587, 3.243, 0.969], [4.912, 9.97, 1.852], [9.653, 1.698, 9.653], [7.688, 10.925, 8.818], [4.534, 5.044, 8.42], [3.484, 5.648, 5.445], [9.674, 2.813, 4.515], [3.986, 3.888, 3.014], [10.293, 6.379, 7.771], [2.16, 7.638, 3.124], [6.455, 5.051, 4.413], [1.392, 4.459, 3.901], [7.151, 2.158, 4.048], [7.501, 7.473, 1.749], [0.358, 0.648, 0.495], [3.883, 1.63, 0.692]], "Sn": [[2.952, 5.648, 3.434], [10.763, 6.01, 5.8], [3.647, 10.83, 0.148], [2.302, 0.876, 8.061], [8.179, 8.983, 9.477], [0.153, 2.453, 10.788], [8.5, 6.11, 0.581], [9.546, 0.461, 8.029]]}}, "run_times": ["melt and quench on the learned potential PET-MAD-S 1.6, 3 runs (99 atoms): 3,208 to 3,982 s each on 16 vCPUs (AMD EPYC, Intel Xeon).", "r²SCAN+rVV10 relaxation in VASP, 6 runs (99 atoms): 769 to 3,925 s each on 16 vCPUs (AMD EPYC, Intel Xeon).", "r²SCAN response to a field in VASP, 4 runs (99 atoms): 1,564 to 3,740 s each on 16 vCPUs (AMD EPYC, Intel Xeon).", "r²SCAN+rVV10 force constants in VASP, 4 runs (99 atoms): 828 to 1,304 s each on 16 vCPUs (AMD EPYC, Intel Xeon).", "r²SCAN+rVV10 elastic constants in VASP, 6 runs (99 atoms): 1,526 to 2,712 s each on 16 vCPUs (AMD EPYC, Intel Xeon).", "HSE06 levels in VASP, 4 runs (99 atoms): 239 to 482 s each on 16 vCPUs (AMD EPYC, Intel Xeon).", "r²SCAN optical spectrum in VASP, 4 runs (99 atoms): 1,396 to 2,415 s each on 16 vCPUs (AMD EPYC).", "melt and quench on the learned potential PET-MAD-S 1.6 (with VASP's single points, to correct its pressure), 3 runs (99 atoms): 4,757 to 5,253 s each on 16 vCPUs (AMD EPYC)."]}